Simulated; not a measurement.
{"formula": "MoInSn", "space_group": "Fddd", "property": "optical response and colour of a metal", "method": {"name": "r²SCAN", "program": "dft", "known_error": "In our tests on 21 metals, its reflectance near 633 nm missed the measured one by 4 percentage points in the median, but by 19 to 28 in copper, TiN and AuAl₂, and in an earlier test by 38 in VN."}, "notes": ["The spectrum is that of independent particles, without local fields or spin–orbit coupling. The free electrons' damping isn't calculated, but taken as 0.1 eV. The transitions between bands are smeared by 0.1 eV, and their lifetimes, which would smooth peaks and dips, are left out.", "A reflectance is a flat surface's at normal incidence, and the colour is that of its mirror reflection in daylight. They and ε are means over polarisations. The film is free-standing and has that mean ε, and the sunlight is AM1.5G. The sphere is far smaller than the wavelength, and a value for a range is a mean over photon energy. The dip is the lowest clear local minimum from 390 to 750 nm, and its place is only rough.", "The lowest plasmon is taken as the first energy at which ε₁ rises through zero with an ε₂ under 2, or under 5 if that zero is sharp. The strongest peak of energy loss can lie far higher. Over 8 eV ε₁ often grazes zero, so the plasmon can be many eV wide, and another zero could have counted. Its energy hasn't been tested against measurement.", "The remaining notes are on the crystal's structure and ground state.", "r²SCAN puts grey tin, the reference for Sn, about 0.1 eV per atom too far below white tin, the metal (against the real difference in Mehl et al., arXiv:2010.07168). So a metal's formation energy can be about 0.1 eV too high for each Sn atom, as our fit to measured intermetallics also finds, with a wide scatter. That changes its energy above the hull only where elemental Sn is a competing phase."], "values": {"unscreened_plasma_energy_of_free_electrons_eV": 2.55, "least_unscreened_plasma_energy_over_polarisations_eV": 2.23, "polarisation_of_plasmon_and_onset": "along b", "lowest_plasmon_eV": 14.76, "interband_onset_eV": null, "reflectance_percent": {"450 nm": 47, "550 nm": 46, "633 nm": 47, "650 nm": 47}, "permittivity_at_633_nm": {"ε1": 8.4, "ε2": 18}, "dip_in_reflectance": {"wavelength_nm": 540, "reflectance_percent": 46}, "interband_ε2": {"0.5 eV": 44, "0.75 eV": 29, "1 eV": 24, "1.25 eV": 23, "1.5 eV": 22, "2 eV": 18, "3 eV": 17, "5 eV": 16}, "colour_CIELAB": {"L*": 74, "a*": 1, "b*": 0, "C*": 1}, "sunlight_absorbed_by_an_opaque_piece_percent": 50, "daylight_through_a_10_nm_film_percent": 25, "width_of_hyperbolic_range_eV": 0.0, "absorption_of_a_small_sphere_in_water_um2_per_um3": {"400 to 700 nm": 11, "700 to 1350 nm": 4.9}, "mean_interband_ε2_from_800_to_2500_nm": 27}, "structure": {"origin_choice": 2, "cell": {"a": 5.648, "b": 9.684, "c": 18.657}, "sites": [["Mo", "16g", 0.125, 0.125, 0.2521], ["In", "16g", 0.125, 0.125, 0.5319], ["Sn", "16f", 0.125, 0.2896, 0.125]], "relaxed_in": "r²SCAN", "starting_structure": "a calculated one from the Alexandria database"}, "ground_state": {"method": "r²SCAN", "program": "dft", "energy_above_hull_meV_per_atom": 103, "magnetic_order": "none"}, "notes_on_the_results": {"notes": ["The free electrons' plasma energy is 2.55 eV (2.7 along a, 2.7 along b and 2.2 along c). The plasmon is given for light polarised along b, where the crystal conducts best. That polarisation's ε₁ first rises through zero at 0.72 eV, but with an ε₂ of 30 that is too damped to count as a plasmon. The lowest zero that is sharp, or has little loss, is the plasmon at 14.76 eV.", "For light polarised along b, the ε₂ of the transitions between bands is already over 1 at 0.3 eV, the lowest energy that is looked at, so no onset is given. A clear window, in which it stays under 1 just above the plasmon, is looked for only where the plasmon lies under 5 eV.", "At 633 nm, depending on the polarisation, it reflects 46% along a, 44% along b and 50% along c, a contrast of 6 points.", "The absorption of a small sphere of it in water has no strong, clear peak between 0.5 and 5 eV, but rises to 34 μm² per μm³ by 5 eV. The sphere's plasmon needs ε₁ near −3.5 and a small ε₂.", "From 4.13 eV to 5.01 eV, ε₁ is negative for one polarisation and positive for another, and that is the widest of several such stretches. But to count as hyperbolic it has to be larger in size than ε₂ in both, and no such range is 0.05 eV wide. Within that stretch it comes nearest at 4.62 eV, where ε is −3.3 + 18i along a, −5.8 + 18i along b and 4.7 + 15i along c."]}, "run_times": {"this_property": ["r²SCAN single point with independent-particle optics (12 atoms, 256 k-points, 177 bands, k·p interpolation between the k-points): 3.8 min on 4 vCPUs (Intel Xeon)."]}}